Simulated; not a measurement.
{"formula": "Y3PtSn2", "space_group": "Pnma", "property": "Bader charges", "method": {"name": "r²SCAN, with Bader's analysis of the density", "program": "our DFT code", "known_error": "In our tests on over 100 crystals, our DFT code's and VASP's mean charges of an element differed by 0.01 e in the median, and by about 0.3 e at most, in perchlorates, where our DFT code's match a calculation with all the electrons."}, "notes": ["Sites are numbered by element in the order of the structure's list, and are given only where an element's atoms differ by 0.05 e or more.", "A Bader charge is not an oxidation state: in a salt it's usually smaller, and in an alloy it also counts how the atoms share the space.", "Our own script averages the atoms' charges, and gives any maximum of the density on a bond between two like atoms of a non-metal or metalloid to those atoms.", "Electrons between the atoms, as in an electride, count as an atom's unless the density has a maximum there.", "The values leave out spin–orbit coupling."], "caution": "The crystal's structure or ground state is in some doubt; see the notes after the results.", "structure": {"cell": {"a": 12.131, "b": 4.482, "c": 11.65}, "sites": [["Y", "4c", 0.055, 0.25, 0.1286], ["Y", "4c", 0.2328, 0.25, 0.8001], ["Y", "4c", 0.379, 0.25, 0.053], ["Pt", "4c", 0.1234, 0.25, 0.371], ["Sn", "4c", 0.3125, 0.25, 0.504], ["Sn", "4c", 0.4981, 0.25, 0.8069]], "relaxed_in": "r²SCAN", "starting_structure": "a calculated one from the Alexandria database"}, "values": {"mean_charges_e": {"Y": 1.62, "Pt": -1.92, "Sn": -1.48}, "charges_of_unlike_sites_e": {"Sn1": -1.73, "Sn2": -1.23}, "mean_basin_volumes_Å3": {"Y": 17.9, "Pt": 29.5, "Sn": 37.5}}, "ground_state": {"method": "r²SCAN", "program": "our DFT code", "energy_above_hull_meV_per_atom": 23, "magnetic_order": "ferromagnetic", "kind_of_order_is_decided_in_this_method": false}, "notes_on_the_results": {"notes": ["The remaining notes are on the crystal's structure and ground state.", "The magnetic order is undecided, since a rougher run with opposed spins, which are slight within the atomic spheres, ended near or below parallel spins and wasn't followed up. DFT often gives a metal weak moments that the real one lacks, so this one's may not be real."]}, "run_times": {"this_property": ["Our DFT code, r²SCAN single point with Bader charges (24 atoms, 144 k-points, spin-polarised): 91 s on 16 vCPUs (AMD EPYC)."]}}